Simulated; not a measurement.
{"material": "amorphous Si₃₂Ge₂₅Se₄₃", "family": "infrared chalcogenide glasses", "design": {"base": "Se", "second": "Ge", "second_percent": 25, "third": "Si", "third_percent": 32, "fourth": null, "fourth_percent": 0}, "nominal_atomic_percent": {"Ge": 25.0, "Se": 43.0, "Si": 32.0}, "method": "One cell of this glass, which learned potentials quenched from the melt and DFT then relaxed. One cell's values scatter about the glass's. The melts were cooled under a load, which was chosen to bring six trial glasses near their measured densities. So fast a quench leaves more disorder than a real glass has, and the composition may really crystallise or unmix. VASP then calculated the cells in r²SCAN+rVV10 at one k-point, without spin. A learned potential proposes how the ions follow a strain or a field, and directions in which it slides are pinned. That can leave one cell's modulus a fifth too high. The moduli are Voigt's averages, an upper bound. Neighbours are counted within 0.4 Å of the sum of their covalent radii but not across four-membered rings, and their means are over the atoms. The mean bond length averages each kind of bond's median. The formation energy is from the elements' crystals and molecules, with no correction. The electrons' responses are plain r²SCAN's. The spectrum is of independent electrons on a finer mesh, with the empty bands raised by HSE06's shift. Tauc's line is fitted where α is 100,000 to 400,000 per cm. The index is at 1550 nm, from that spectrum alone. The index leaves out the defects' absorption, below the Tauc gap or under 0.25 eV in r²SCAN. A nearly gapless cell's index can be a fifth from the others'.", "check_against_measurements": {"summary": "Against measurements on chalcogenide films and glasses, this method's mean error, and its root-mean-square error in a change, were: density 3% low and 4% (32 cases, and 1 with no value); Young's modulus 14% low and 20% (32 cases); index 7% high and 11% (18 cases); dielectric constant κ 4% high and 24% (8 cases, and 2 with no value); Tauc gap 22% low and 29% (27 cases). Over amorphous materials of all sorts, they were 1% high and 2% for 50 bond lengths, and 1% high and 13% for 53 coordination numbers. Between like materials the Tauc gap did no better than predicting no change. There were too few cases to judge dielectric constant κ. No formation energy or thermal conductivity was compared.", "properties": {"density": {"bar": "met", "least_change_taken_as_resolved": "10%"}, "Young's modulus": {"bar": "missed, with an error in a change of 20%, against a bar of 13% and 44% for predicting no change", "least_change_taken_as_resolved": "22%"}, "refractive index": {"bar": "missed, with an error in a change of 11%, against a bar of 3.5% and 22% for predicting no change", "least_change_taken_as_resolved": "13%"}, "mean bond length": {"bar": "missed, with an error in a change of 2.7% among films, against a bar of 2% and 22% for predicting no change", "least_change_taken_as_resolved": "4%"}, "mean coordination number": {"bar": "missed, with an error in a change of 13% (15% among films), against a bar of 10% and 69% for predicting no change", "least_change_taken_as_resolved": "17%"}}, "failed": {"Tauc gap, between like materials": "an error in a change of 29%, against a bar of 9% and 24% for predicting no change"}}, "atoms_in_the_cell": {"Ge": 25, "Se": 43, "Si": 32}, "density_g_per_cm3": 3.892, "youngs_modulus_gpa": 39.34, "mean_coordination": 3.12, "mean_bond_length_angstrom": 2.385, "formation_energy_ev_per_atom": -0.119, "static_dielectric_constant": 13.73, "refractive_index": 3.064, "tauc_gap_ev": 1.096, "bulk_modulus_gpa": 27.78, "shear_modulus_gpa": 15.562, "electronic_dielectric_constant": 8.935, "hse06_gap_between_levels_at_gamma_ev": 0.875, "failures": [], "structure_from_the_learned_potential": {"cubic_cell_side_angstrom": 13.752, "positions_angstrom": {"Ge": [[1.84, 11.691, 2.494], [2.689, 10.014, 4.038], [3.341, 1.299, 0.63], [12.159, 13.331, 1.997], [0.669, 13.159, 6.615], [1.994, 8.865, 6.057], [2.462, 6.474, 6.452], [8.154, 2.858, 11.812], [6.524, 9.257, 8.659], [9.456, 2.08, 8.156], [3.905, 5.962, 2.586], [5.565, 1.988, 1.475], [11.496, 1.217, 11.965], [0.128, 1.176, 2.848], [11.566, 3.445, 13.045], [5.042, 12.861, 6.693], [0.526, 3.338, 8.977], [7.782, 1.987, 0.36], [3.007, 6.489, 8.863], [0.02, 1.821, 11.06], [8.576, 13.406, 0.263], [12.803, 5.974, 0.888], [4.888, 11.025, 4.609], [9.36, 0.927, 10.76], [12.316, 8.554, 0.745]], "Se": [[1.67, 1.697, 7.323], [11.433, 0.532, 7.712], [5.812, 8.928, 3.712], [8.619, 3.111, 4.136], [0.575, 6.142, 2.873], [13.449, 8.852, 6.723], [7.592, 8.634, 6.648], [10.621, 0.031, 3.762], [11.024, 6.654, 2.442], [7.922, 6.751, 3.297], [1.75, 13.57, 4.114], [7.562, 5.581, 9.231], [13.61, 10.816, 13.3], [1.553, 0.067, 11.479], [13.481, 11.13, 9.731], [5.646, 1.746, 7.267], [4.969, 0.982, 10.737], [11.007, 3.776, 9.017], [8.062, 13.192, 5.846], [12.584, 9.555, 2.943], [4.086, 12.055, 12.74], [5.821, 4.421, 2.019], [8.003, 9.134, 10.535], [4.521, 8.315, 11.551], [10.85, 10.589, 5.799], [8.133, 12.814, 11.74], [11.338, 2.957, 1.641], [8.782, 10.545, 2.945], [0.957, 7.298, 9.961], [2.849, 3.276, 4.325], [1.594, 5.169, 12.763], [6.267, 11.779, 8.699], [5.93, 5.033, 5.88], [12.89, 2.489, 4.619], [5.901, 0.781, 3.508], [2.794, 12.275, 7.934], [11.09, 7.226, 9.335], [8.467, 6.362, 13.292], [10.293, 9.386, 13.452], [6.907, 9.822, 0.158], [5.203, 4.751, 12.262], [3.063, 9.078, 0.681], [0.379, 5.276, 6.415]], "Si": [[3.605, 12.712, 1.167], [8.422, 12.106, 7.836], [7.101, 4.767, 3.949], [9.118, 5.738, 1.623], [13.378, 11.313, 1.807], [9.11, 3.388, 1.88], [6.474, 3.93, 10.477], [2.733, 9.953, 8.098], [11.219, 11.144, 10.284], [9.525, 11.968, 4.533], [0.237, 3.303, 12.978], [2.019, 4.524, 2.292], [10.001, 9.26, 9.437], [5.419, 12.441, 2.666], [2.931, 4.058, 9.36], [0.968, 3.204, 5.699], [9.282, 10.013, 7.341], [0.618, 9.241, 8.776], [10.182, 13.048, 9.126], [7.346, 11.682, 1.524], [4.941, 2.7, 9.161], [3.897, 5.341, 4.908], [9.754, 5.441, 9.957], [9.659, 4.712, 12.169], [3.157, 3.906, 11.633], [3.193, 1.565, 12.029], [11.363, 11.257, 12.673], [4.278, 8.585, 9.286], [3.859, 8.412, 2.722], [10.972, 13.355, 13.683], [1.332, 2.542, 1.22], [4.758, 9.948, 13.166]]}}, "structure_relaxed_by_dft": {"cubic_cell_side_angstrom": 13.763, "positions_angstrom": {"Ge": [[1.854, 11.803, 2.423], [2.613, 10.269, 4.116], [3.425, 1.34, 0.614], [12.208, 13.372, 1.971], [0.751, 13.208, 6.467], [1.949, 8.989, 6.083], [2.558, 6.6, 6.307], [8.148, 2.803, 11.862], [6.514, 9.291, 8.707], [9.536, 2.052, 8.11], [3.997, 6.233, 2.223], [5.665, 1.846, 1.513], [11.49, 1.195, 11.965], [0.163, 1.262, 2.801], [11.57, 3.379, 13.103], [5.095, 12.867, 6.629], [0.614, 3.311, 8.884], [7.828, 1.852, 0.378], [3.079, 6.535, 8.751], [0.014, 1.763, 10.997], [8.637, 13.292, 0.273], [12.639, 5.874, 0.965], [4.879, 11.062, 4.668], [9.325, 0.889, 10.787], [12.316, 8.528, 0.728]], "Se": [[1.802, 1.686, 7.195], [11.543, 0.461, 7.728], [5.523, 8.833, 3.904], [8.665, 3.087, 4.19], [0.248, 5.851, 2.951], [13.415, 8.836, 6.774], [7.561, 8.624, 6.697], [10.619, 13.76, 3.729], [10.869, 6.794, 2.434], [7.72, 6.673, 3.274], [1.857, 13.74, 4.025], [7.596, 5.584, 9.341], [13.623, 10.799, 13.266], [1.509, 0.053, 11.755], [13.501, 11.149, 9.771], [6.123, 1.911, 7.445], [4.852, 0.98, 10.594], [11.055, 3.736, 9.095], [8.107, 13.212, 5.867], [12.722, 9.567, 2.95], [4.246, 12.111, 12.747], [5.825, 4.153, 2.041], [8.023, 9.17, 10.581], [4.464, 8.301, 11.611], [10.827, 10.517, 5.757], [8.179, 12.72, 11.742], [11.323, 3.01, 1.707], [8.655, 10.467, 3.039], [1.006, 7.255, 9.907], [2.907, 3.446, 4.186], [1.487, 5.203, 12.65], [6.297, 11.8, 8.674], [5.822, 5.045, 5.843], [12.946, 2.474, 4.661], [6.019, 0.659, 3.535], [2.844, 12.294, 7.978], [11.123, 7.222, 9.433], [8.462, 6.308, 13.292], [10.256, 9.438, 13.496], [6.815, 9.686, 0.252], [5.142, 4.773, 12.376], [2.904, 9.343, 0.781], [0.521, 5.274, 6.502]], "Si": [[3.641, 12.765, 1.134], [8.463, 12.097, 7.842], [7.014, 4.629, 3.945], [9.013, 5.72, 1.656], [13.413, 11.332, 1.762], [9.065, 3.357, 1.917], [6.466, 3.976, 10.618], [2.714, 10.004, 8.166], [11.249, 11.148, 10.301], [9.513, 11.941, 4.514], [0.233, 3.264, 12.931], [2.061, 4.676, 2.233], [10.009, 9.253, 9.45], [5.404, 12.386, 2.67], [3.032, 4.121, 9.299], [1.084, 3.248, 5.611], [9.285, 9.984, 7.337], [0.613, 9.245, 8.809], [10.227, 13.048, 9.134], [7.306, 11.583, 1.525], [5.067, 2.806, 9.159], [3.975, 5.613, 4.617], [9.782, 5.413, 10.031], [9.674, 4.65, 12.227], [3.13, 3.957, 11.597], [3.19, 1.607, 12.017], [11.383, 11.238, 12.674], [4.277, 8.629, 9.349], [3.475, 8.452, 2.899], [11.02, 13.328, 13.666], [1.405, 2.64, 1.183], [4.675, 9.95, 13.249]]}}, "run_times": ["melt and quench on a learned NEP in LAMMPS, and an anneal on PET-MAD-S 1.6, 6 runs (100 atoms): 1,184 to 1,208 s each on 4 vCPUs (AMD EPYC).", "r²SCAN+rVV10 relaxation in VASP, 6 runs (100 atoms): 371 to 1,077 s each on 16 vCPUs (AMD EPYC, Intel Xeon).", "r²SCAN response to a field in VASP, 4 runs (100 atoms): 1,018 to 1,709 s each on 16 vCPUs (AMD EPYC, Intel Xeon).", "r²SCAN+rVV10 force constants in VASP, 4 runs (100 atoms): 380 to 569 s each on 16 vCPUs (AMD EPYC, Intel Xeon).", "r²SCAN+rVV10 elastic constants in VASP, 6 runs (100 atoms): 763 to 917 s each on 16 vCPUs (AMD EPYC, Intel Xeon).", "HSE06 levels in VASP, 4 runs (100 atoms): 132 to 202 s each on 16 vCPUs (Intel Xeon).", "r²SCAN optical spectrum in VASP, 4 runs (100 atoms): 357 to 447 s each on 16 vCPUs (AMD EPYC, Intel Xeon)."]}